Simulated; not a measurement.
{"series": "A free film of a compound in the phase polar orthorhombic (Pca2₁) with (100) faces, 6 layers of cations thick, at its crystal's own lattice, with 1 × (3 O replaced by 2 N) on each face of the cell", "what_changes": "the compound", "about": "These values are gathered from the members' own records, and the series may have further members that aren't given here. A pair of members is compared in the methods that have both. The methods disagree on it if two put it in opposite orders, each by more than any stated margin, and it's otherwise too close to tell if one is within that margin. Signs are counted likewise. A percentage is null where the mean size is within the margin. Agreement between methods doesn't show that they're right.", "quantities": [{"quantity": "the mean surface energy of its two faces, against free NH3 and H2O at 0 K, in J/m²", "methods_and_checks": ["Single points, in VASP unless another code is named, on r²SCAN+rVV10 structures that the learned potential PET-MAD searched, at 0 K with static nuclei. One-shot HSE06 is HSE06's energy and levels on r²SCAN+rVV10's orbitals, without self-consistency. It hasn't been checked against measurements. A search with twice the effort, from another seed, found a lower form, by over 0.02 J/m², in 3 of 34 films with an ending or moved ions that keep their phase. The largest gain was 0.09 J/m², or 8% of their mean surface energy. The records give the forms so found, but a film with no such start may have missed as much."], "members": [{"member": "HfO2", "note": "The bare film that its change counts from is only metastable, 0.06 J/m² over one that has left the phase, in r²SCAN+rVV10.", "r²SCAN+rVV10": 5.464, "r²SCAN": 5.127, "PBEsol": 4.676, "LDA": 5.183, "one-shot HSE06": 4.63, "HSE06": 4.619}, {"member": "ZrO2", "note": "The bare film that its change counts from is only metastable, 0.03 J/m² over one that has left the phase, in r²SCAN+rVV10.", "r²SCAN+rVV10": 5.143, "r²SCAN": 4.835, "PBEsol": 4.416, "LDA": 4.924, "one-shot HSE06": 4.409, "HSE06": 4.413}, {"member": "Hf0.5Zr0.5O2", "note": "The bare film that its change counts from is only metastable, 0.04 J/m² over one that has left the phase, in r²SCAN+rVV10.", "r²SCAN+rVV10": 5.3, "r²SCAN": 4.978, "PBEsol": 4.544, "LDA": 5.049, "one-shot HSE06": 4.517, "HSE06": 4.514}], "agreement": {"margin": 0.02, "all methods": {"on_each_member's_sign": {"agree": 3, "disagree": 0}, "on_each_pair's_order": {"agree": 3, "disagree": 0}}, "r²SCAN against r²SCAN+rVV10": {"on_each_member's_sign": {"agree": 3, "disagree": 0}, "on_each_pair's_order": {"agree": 3, "disagree": 0}, "mean_difference": -0.322, "mean_absolute_difference_as_percent_of_the_mean_size": 6.1, "mean_absolute_difference_in_changes_between_members_as_percent_of_their_mean_size": 9.0}, "PBEsol against r²SCAN+rVV10": {"on_each_member's_sign": {"agree": 3, "disagree": 0}, "on_each_pair's_order": {"agree": 3, "disagree": 0}, "mean_difference": -0.757, "mean_absolute_difference_as_percent_of_the_mean_size": 14.3, "mean_absolute_difference_in_changes_between_members_as_percent_of_their_mean_size": 19.0}, "LDA against r²SCAN+rVV10": {"on_each_member's_sign": {"agree": 3, "disagree": 0}, "on_each_pair's_order": {"agree": 3, "disagree": 0}, "mean_difference": -0.25, "mean_absolute_difference_as_percent_of_the_mean_size": 4.7, "mean_absolute_difference_in_changes_between_members_as_percent_of_their_mean_size": 19.3}, "one-shot HSE06 against r²SCAN+rVV10": {"on_each_member's_sign": {"agree": 3, "disagree": 0}, "on_each_pair's_order": {"agree": 3, "disagree": 0}, "mean_difference": -0.784, "mean_absolute_difference_as_percent_of_the_mean_size": 14.8, "mean_absolute_difference_in_changes_between_members_as_percent_of_their_mean_size": 31.2}, "HSE06 against r²SCAN+rVV10": {"on_each_member's_sign": {"agree": 3, "disagree": 0}, "on_each_pair's_order": {"agree": 3, "disagree": 0}, "mean_difference": -0.787, "mean_absolute_difference_as_percent_of_the_mean_size": 14.8, "mean_absolute_difference_in_changes_between_members_as_percent_of_their_mean_size": 35.8}}}, {"quantity": "the film's energy over the compound's usual crystal, against free NH3 and H2O at 0 K, in meV per cation", "methods_and_checks": ["Single points, in VASP unless another code is named, on r²SCAN+rVV10 structures that the learned potential PET-MAD searched, at 0 K with static nuclei. One-shot HSE06 is HSE06's energy and levels on r²SCAN+rVV10's orbitals, without self-consistency. It hasn't been checked against measurements. A search with twice the effort, from another seed, found a lower form, by over 0.02 J/m², in 3 of 34 films with an ending or moved ions that keep their phase. The largest gain was 0.09 J/m², or 8% of their mean surface energy. The records give the forms so found, but a film with no such start may have missed as much."], "members": [{"member": "HfO2", "note": "The bare film that its change counts from is only metastable, 0.06 J/m² over one that has left the phase, in r²SCAN+rVV10.", "r²SCAN+rVV10": 1480.7, "r²SCAN": 1409.2, "PBEsol": 1288.9, "LDA": 1410.6, "one-shot HSE06": 1288.8, "HSE06": 1286.3}, {"member": "ZrO2", "note": "The bare film that its change counts from is only metastable, 0.03 J/m² over one that has left the phase, in r²SCAN+rVV10.", "r²SCAN+rVV10": 1411.8, "r²SCAN": 1344.6, "PBEsol": 1234.8, "LDA": 1358.5, "one-shot HSE06": 1242.9, "HSE06": 1244.3}, {"member": "Hf0.5Zr0.5O2", "note": "The bare film that its change counts from is only metastable, 0.04 J/m² over one that has left the phase, in r²SCAN+rVV10.", "r²SCAN+rVV10": 1444.7, "r²SCAN": 1375.4, "PBEsol": 1260.7, "LDA": 1382.8, "one-shot HSE06": 1264.6, "HSE06": 1264.0}], "agreement": {"margin": 3.0, "all methods": {"on_each_member's_sign": {"agree": 3, "disagree": 0}, "on_each_pair's_order": {"agree": 3, "disagree": 0}}, "r²SCAN against r²SCAN+rVV10": {"on_each_member's_sign": {"agree": 3, "disagree": 0}, "on_each_pair's_order": {"agree": 3, "disagree": 0}, "mean_difference": -69.3, "mean_absolute_difference_as_percent_of_the_mean_size": 4.8, "mean_absolute_difference_in_changes_between_members_as_percent_of_their_mean_size": 6.2}, "PBEsol against r²SCAN+rVV10": {"on_each_member's_sign": {"agree": 3, "disagree": 0}, "on_each_pair's_order": {"agree": 3, "disagree": 0}, "mean_difference": -184.0, "mean_absolute_difference_as_percent_of_the_mean_size": 12.7, "mean_absolute_difference_in_changes_between_members_as_percent_of_their_mean_size": 21.5}, "LDA against r²SCAN+rVV10": {"on_each_member's_sign": {"agree": 3, "disagree": 0}, "on_each_pair's_order": {"agree": 3, "disagree": 0}, "mean_difference": -61.8, "mean_absolute_difference_as_percent_of_the_mean_size": 4.3, "mean_absolute_difference_in_changes_between_members_as_percent_of_their_mean_size": 24.4}, "one-shot HSE06 against r²SCAN+rVV10": {"on_each_member's_sign": {"agree": 3, "disagree": 0}, "on_each_pair's_order": {"agree": 3, "disagree": 0}, "mean_difference": -180.0, "mean_absolute_difference_as_percent_of_the_mean_size": 12.5, "mean_absolute_difference_in_changes_between_members_as_percent_of_their_mean_size": 33.4}, "HSE06 against r²SCAN+rVV10": {"on_each_member's_sign": {"agree": 3, "disagree": 0}, "on_each_pair's_order": {"agree": 3, "disagree": 0}, "mean_difference": -181.0, "mean_absolute_difference_as_percent_of_the_mean_size": 12.5, "mean_absolute_difference_in_changes_between_members_as_percent_of_their_mean_size": 39.0}}}, {"quantity": "the film's gap, in eV", "methods_and_checks": ["Single points, in VASP unless another code is named, on r²SCAN+rVV10 structures that the learned potential PET-MAD searched, at 0 K with static nuclei. One-shot HSE06 is HSE06's energy and levels on r²SCAN+rVV10's orbitals, without self-consistency. The crystals' ionisation energies in HSE06, one-shot or self-consistent, against 9 from photoemission on oxides and GaN: 7% off on average (our mark is 10%), and 3 are too large in size; the changes between them are 71% off (mark 50%), and 24 of 27 go the right way. This missed our marks. A search with twice the effort, from another seed, found a lower form, by over 0.02 J/m², in 3 of 34 films with an ending or moved ions that keep their phase. The largest gain was 0.09 J/m², or 8% of their mean surface energy. The records give the forms so found, but a film with no such start may have missed as much. One-shot gaps are wider than self-consistent ones by 10% in TiO2, 32% in CeO2, and within 5% of them in our other compounds that had both."], "members": [{"member": "HfO2", "note": "The bare film that its change counts from is only metastable, 0.06 J/m² over one that has left the phase, in r²SCAN+rVV10.", "r²SCAN+rVV10": 3.51, "one-shot HSE06": 4.53, "HSE06": 4.48}, {"member": "ZrO2", "note": "The bare film that its change counts from is only metastable, 0.03 J/m² over one that has left the phase, in r²SCAN+rVV10.", "r²SCAN+rVV10": 3.16, "one-shot HSE06": 4.16, "HSE06": 4.1}, {"member": "Hf0.5Zr0.5O2", "note": "The bare film that its change counts from is only metastable, 0.04 J/m² over one that has left the phase, in r²SCAN+rVV10.", "r²SCAN+rVV10": 3.17, "one-shot HSE06": 4.18, "HSE06": 4.11}], "agreement": {"margin": 0.05, "all methods": {"on_each_member's_sign": {"agree": 3, "disagree": 0}, "on_each_pair's_order": {"agree": 2, "disagree": 0, "too_close_to_tell": 1}}, "one-shot HSE06 against r²SCAN+rVV10": {"on_each_member's_sign": {"agree": 3, "disagree": 0}, "on_each_pair's_order": {"agree": 2, "disagree": 0, "too_close_to_tell": 1}, "mean_difference": 1.01, "mean_absolute_difference_as_percent_of_the_mean_size": 30.8, "mean_absolute_difference_in_changes_between_members_as_percent_of_their_mean_size": 5.7}, "HSE06 against r²SCAN+rVV10": {"on_each_member's_sign": {"agree": 3, "disagree": 0}, "on_each_pair's_order": {"agree": 2, "disagree": 0, "too_close_to_tell": 1}, "mean_difference": 0.95, "mean_absolute_difference_as_percent_of_the_mean_size": 29.0, "mean_absolute_difference_in_changes_between_members_as_percent_of_their_mean_size": 8.6}}}, {"quantity": "the crystal's ionisation energy through the film's faces, as their mean, in eV", "methods_and_checks": ["Single points, in VASP unless another code is named, on r²SCAN+rVV10 structures that the learned potential PET-MAD searched, at 0 K with static nuclei. One-shot HSE06 is HSE06's energy and levels on r²SCAN+rVV10's orbitals, without self-consistency. The crystals' ionisation energies in HSE06, one-shot or self-consistent, against 9 from photoemission on oxides and GaN: 7% off on average (our mark is 10%), and 3 are too large in size; the changes between them are 71% off (mark 50%), and 24 of 27 go the right way. This missed our marks. A search with twice the effort, from another seed, found a lower form, by over 0.02 J/m², in 3 of 34 films with an ending or moved ions that keep their phase. The largest gain was 0.09 J/m², or 8% of their mean surface energy. The records give the forms so found, but a film with no such start may have missed as much. One-shot gaps are wider than self-consistent ones by 10% in TiO2, 32% in CeO2, and within 5% of them in our other compounds that had both."], "members": [{"member": "HfO2", "note": "The bare film that its change counts from is only metastable, 0.06 J/m² over one that has left the phase, in r²SCAN+rVV10.", "r²SCAN+rVV10": 8.24, "one-shot HSE06": 9.0, "HSE06": 8.99}, {"member": "ZrO2", "note": "The bare film that its change counts from is only metastable, 0.03 J/m² over one that has left the phase, in r²SCAN+rVV10.", "r²SCAN+rVV10": 8.0, "one-shot HSE06": 8.75, "HSE06": 8.76}, {"member": "Hf0.5Zr0.5O2", "note": "The bare film that its change counts from is only metastable, 0.04 J/m² over one that has left the phase, in r²SCAN+rVV10.", "r²SCAN+rVV10": 8.1, "one-shot HSE06": 8.85, "HSE06": 8.85}], "agreement": {"margin": 0.05, "all methods": {"on_each_member's_sign": {"agree": 3, "disagree": 0}, "on_each_pair's_order": {"agree": 3, "disagree": 0}}, "one-shot HSE06 against r²SCAN+rVV10": {"on_each_member's_sign": {"agree": 3, "disagree": 0}, "on_each_pair's_order": {"agree": 3, "disagree": 0}, "mean_difference": 0.753, "mean_absolute_difference_as_percent_of_the_mean_size": 9.3, "mean_absolute_difference_in_changes_between_members_as_percent_of_their_mean_size": 4.2}, "HSE06 against r²SCAN+rVV10": {"on_each_member's_sign": {"agree": 3, "disagree": 0}, "on_each_pair's_order": {"agree": 3, "disagree": 0}, "mean_difference": 0.753, "mean_absolute_difference_as_percent_of_the_mean_size": 9.3, "mean_absolute_difference_in_changes_between_members_as_percent_of_their_mean_size": 4.2}}}, {"quantity": "the energy of the change from the bare film, against free NH3 and H2O at 0 K, in eV for each (3 O replaced by 2 N)", "methods_and_checks": ["Single points, in VASP unless another code is named, on r²SCAN+rVV10 structures that the learned potential PET-MAD searched, at 0 K with static nuclei. One-shot HSE06 is HSE06's energy and levels on r²SCAN+rVV10's orbitals, without self-consistency. It hasn't been checked against measurements. A search with twice the effort, from another seed, found a lower form, by over 0.02 J/m², in 3 of 34 films with an ending or moved ions that keep their phase. The largest gain was 0.09 J/m², or 8% of their mean surface energy. The records give the forms so found, but a film with no such start may have missed as much."], "members": [{"member": "HfO2", "note": "The bare film that its change counts from is only metastable, 0.06 J/m² over one that has left the phase, in r²SCAN+rVV10.", "r²SCAN+rVV10": 5.483, "r²SCAN": 5.402, "PBEsol": 4.798, "LDA": 5.157, "one-shot HSE06": 4.887, "HSE06": 4.879}, {"member": "ZrO2", "note": "The bare film that its change counts from is only metastable, 0.03 J/m² over one that has left the phase, in r²SCAN+rVV10.", "r²SCAN+rVV10": 5.426, "r²SCAN": 5.35, "PBEsol": 4.755, "LDA": 5.12, "one-shot HSE06": 4.878, "HSE06": 4.883}, {"member": "Hf0.5Zr0.5O2", "note": "The bare film that its change counts from is only metastable, 0.04 J/m² over one that has left the phase, in r²SCAN+rVV10.", "r²SCAN+rVV10": 5.454, "r²SCAN": 5.375, "PBEsol": 4.776, "LDA": 5.137, "one-shot HSE06": 4.88, "HSE06": 4.879}], "agreement": {"margin": 0.03, "all methods": {"on_each_member's_sign": {"agree": 3, "disagree": 0}, "on_each_pair's_order": {"agree": 0, "disagree": 0, "too_close_to_tell": 3}}, "r²SCAN against r²SCAN+rVV10": {"on_each_member's_sign": {"agree": 3, "disagree": 0}, "on_each_pair's_order": {"agree": 1, "disagree": 0, "too_close_to_tell": 2}, "mean_difference": -0.0787, "mean_absolute_difference_as_percent_of_the_mean_size": 1.4, "mean_absolute_difference_in_changes_between_members_as_percent_of_their_mean_size": 8.8}, "PBEsol against r²SCAN+rVV10": {"on_each_member's_sign": {"agree": 3, "disagree": 0}, "on_each_pair's_order": {"agree": 1, "disagree": 0, "too_close_to_tell": 2}, "mean_difference": -0.678, "mean_absolute_difference_as_percent_of_the_mean_size": 12.4, "mean_absolute_difference_in_changes_between_members_as_percent_of_their_mean_size": 24.6}, "LDA against r²SCAN+rVV10": {"on_each_member's_sign": {"agree": 3, "disagree": 0}, "on_each_pair's_order": {"agree": 1, "disagree": 0, "too_close_to_tell": 2}, "mean_difference": -0.316, "mean_absolute_difference_as_percent_of_the_mean_size": 5.8, "mean_absolute_difference_in_changes_between_members_as_percent_of_their_mean_size": 35.1}, "one-shot HSE06 against r²SCAN+rVV10": {"on_each_member's_sign": {"agree": 3, "disagree": 0}, "on_each_pair's_order": {"agree": 0, "disagree": 0, "too_close_to_tell": 3}, "mean_difference": -0.573, "mean_absolute_difference_as_percent_of_the_mean_size": 10.5, "mean_absolute_difference_in_changes_between_members_as_percent_of_their_mean_size": 84.2}, "HSE06 against r²SCAN+rVV10": {"on_each_member's_sign": {"agree": 3, "disagree": 0}, "on_each_pair's_order": {"agree": 0, "disagree": 0, "too_close_to_tell": 3}, "mean_difference": -0.574, "mean_absolute_difference_as_percent_of_the_mean_size": 10.5, "mean_absolute_difference_in_changes_between_members_as_percent_of_their_mean_size": 107.0}}}, {"quantity": "the mean surface stress, in N/m", "methods_and_checks": ["Single points, in VASP unless another code is named, on r²SCAN+rVV10 structures that the learned potential PET-MAD searched, at 0 K with static nuclei. One-shot HSE06 is HSE06's energy and levels on r²SCAN+rVV10's orbitals, without self-consistency. It hasn't been checked against measurements. A search with twice the effort, from another seed, found a lower form, by over 0.02 J/m², in 3 of 34 films with an ending or moved ions that keep their phase. The largest gain was 0.09 J/m², or 8% of their mean surface energy. The records give the forms so found, but a film with no such start may have missed as much."], "members": [{"member": "HfO2", "note": "The bare film that its change counts from is only metastable, 0.06 J/m² over one that has left the phase, in r²SCAN+rVV10.", "r²SCAN+rVV10": -2.2}, {"member": "ZrO2", "note": "The bare film that its change counts from is only metastable, 0.03 J/m² over one that has left the phase, in r²SCAN+rVV10.", "r²SCAN+rVV10": -2.14}, {"member": "Hf0.5Zr0.5O2", "note": "The bare film that its change counts from is only metastable, 0.04 J/m² over one that has left the phase, in r²SCAN+rVV10.", "r²SCAN+rVV10": -2.22}]}, {"quantity": "the polar shift in the film's middle, as a percentage of the crystal's", "methods_and_checks": ["Single points, in VASP unless another code is named, on r²SCAN+rVV10 structures that the learned potential PET-MAD searched, at 0 K with static nuclei. One-shot HSE06 is HSE06's energy and levels on r²SCAN+rVV10's orbitals, without self-consistency. It hasn't been checked against measurements. A search with twice the effort, from another seed, found a lower form, by over 0.02 J/m², in 3 of 34 films with an ending or moved ions that keep their phase. The largest gain was 0.09 J/m², or 8% of their mean surface energy. The records give the forms so found, but a film with no such start may have missed as much."], "members": [{"member": "HfO2", "note": "The bare film that its change counts from is only metastable, 0.06 J/m² over one that has left the phase, in r²SCAN+rVV10.", "r²SCAN+rVV10": 96.0}, {"member": "ZrO2", "note": "The bare film that its change counts from is only metastable, 0.03 J/m² over one that has left the phase, in r²SCAN+rVV10.", "r²SCAN+rVV10": 95.0}, {"member": "Hf0.5Zr0.5O2", "note": "The bare film that its change counts from is only metastable, 0.04 J/m² over one that has left the phase, in r²SCAN+rVV10.", "r²SCAN+rVV10": 96.0}]}]}